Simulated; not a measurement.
{"formula": "La2Pt3AlSi4", "space_group": "P-4m2", "property": "orbital make-up of the electronic states", "method": {"name": "r²SCAN, with Löwdin's projections of the states", "program": "our DFT code", "known_error": "In our tests on 61 crystals, our DFT code and VASP agreed within 0.05 eV on a centre and 1 point on a share nine times in ten, but another choice of orbitals often changes a share by 10 to 60% of itself, and typically moves a centre by 0.1 eV, or by 0.3 for an early metal's d and 0.7 for a metal's p."}, "notes": ["Our DFT code projects the states on free atoms' orbitals, made orthogonal by Löwdin's method, and our own script averages over energy, so counts and shares are approximate.", "A shell's centre is the mean energy of the middle 80% of its filled states, over all its element's atoms, and its marks are the means around their 10% and 90% points. Its count includes its share of the bonds, so a formally empty shell has one too.", "Energies are from the Fermi level, and states are counted down to −12 eV, or −17 for La 5d, Al 3p and Si 3p. A shell may have gaps between its marks, so its centre is a mean and needn't be a level. Weight in a distant band can pull a mark far out, and the centre too.", "Densities of states are of both spins, and are converged to about 5%, except beside narrow peaks and in dips. Those at the Fermi level are averaged over about 0.1 eV, so beside a steep edge they take in its tail.", "The rest of the states lies in shells that aren't named, such as most elements' outer s, or in no orbital, as between the atoms. Most metals' empty p shells aren't projected on, so their neighbours' counts and shares take in part of that weight.", "The d shell of La is wide enough to take in part of the neighbours' states, so its weight in the filled states and at the Fermi level can be too high.", "The f shell of La is empty in the free atom, so its count is mixed in from other states, and its weight in the filled states and at the Fermi level depends much on the projection.", "These states are calculated without spin–orbit coupling, which would split Pt 5d."], "values": {"filled_shells": {"La 5d": {"electrons_per_atom": 2.3, "centre_eV": -2.94, "lower_mark_eV": -8.2, "upper_mark_eV": -0.5}, "La 4f": {"electrons_per_atom": 0.2, "centre_eV": -2.11, "lower_mark_eV": -5.9, "upper_mark_eV": -0.2}, "Pt 5d": {"electrons_per_atom": 8.9, "centre_eV": -4.33, "lower_mark_eV": -6.4, "upper_mark_eV": -2.1}, "Al 3p": {"electrons_per_atom": 2.1, "centre_eV": -4.54, "lower_mark_eV": -9.4, "upper_mark_eV": -1.2}, "Si 3p": {"electrons_per_atom": 2.8, "centre_eV": -3.86, "lower_mark_eV": -7.4, "upper_mark_eV": -0.9}}, "states_at_the_fermi_level_per_eV_per_atom": 0.34, "mean_states_per_eV_per_atom_in_ranges_from_the_fermi_level": {"−1.5 to 0 eV": 0.46, "−0.3 to 0 eV": 0.33, "0 to 0.3 eV": 0.29, "0 to 1.5 eV": 0.24}, "shares_at_the_fermi_level_percent": {"La 5d": 30, "Si 3p": 29, "Pt 5d": 15, "La 4f": 5, "Al 3p": 4, "the rest": 17}, "states_at_the_fermi_level_per_eV_per_atom_of_its_element": {"La 5d": 0.52, "La 4f": 0.092, "Pt 5d": 0.17, "Al 3p": 0.13, "Si 3p": 0.24}}, "structure": {"cell": {"a": 4.246, "c": 10.207}, "sites": [["La", "2g", 0, 0.5, 0.2562], ["Pt", "1a", 0, 0, 0], ["Pt", "2g", 0, 0.5, 0.6178], ["Al", "1b", 0.5, 0.5, 0], ["Si", "1c", 0.5, 0.5, 0.5], ["Si", "1d", 0, 0, 0.5], ["Si", "2g", 0, 0.5, 0.8589]], "relaxed_in": "r²SCAN", "starting_structure": "a calculated one from the Alexandria database"}, "ground_state": {"method": "r²SCAN", "program": "our DFT code", "energy_above_hull_meV_per_atom": 16, "magnetic_order": "none"}, "notes_on_the_results": {"notes": ["Within 1.5 eV of the Fermi level the density of states, per eV and atom and averaged over about 0.1 eV, is highest (0.65) at −1.40 eV. Within 1.5 eV of the Fermi level it is lowest (0.15) at +1.25 eV."]}, "run_times": {"this_property": ["Our DFT code, r²SCAN single point with density of states (10 atoms, 324 k-points, 1,792-point k-mesh for the density of states): 27 s on 16 vCPUs (AMD EPYC)."]}}